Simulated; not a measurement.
{"formula": "Pr3Cu4Sn4", "space_group": "Immm", "property": "plasma frequency and Fermi velocity", "method": {"name": "r²SCAN", "program": "Our DFT code and BoltzTraP2 26.3.1", "known_error": "In our tests on 28 metals, its plasma frequencies missed the measured ones by 13% in the median and were mostly too high, most of all in the magnets Fe and FeSn, at 1.7 and 2.6 times the measured."}, "notes": ["BoltzTraP2 interpolated the bands from 1173 irreducible k-points. The sums over the Fermi surface are at 300 K, without spin–orbit coupling. The plasma frequency is Drude's, unscreened. All electrons are taken to have one mean free path λ, which isn't calculated. Correlations that make electrons heavier are left out.", "The remaining notes are on the crystal's structure and ground state.", "Pr is calculated as trivalent, with its 4f electrons held in the core, so their moment and levels are left out. Its PAW file is pslibrary's, regenerated with an added f projector that was set by agreement with VASP.", "The ground state's values with spin–orbit coupling are our DFT code's without it, plus the changes that VASP finds in r²SCAN, since our DFT code can't add it with our PAW files that hold 4f electrons in the core."], "structure": {"cell": {"a": 4.593, "b": 7.027, "c": 15.108}, "sites": [["Pr", "2a", 0, 0, 0], ["Pr", "4j", 0.5, 0, 0.3657], ["Cu", "8l", 0, 0.3193, 0.3332], ["Sn", "4h", 0, 0.1993, 0.5], ["Sn", "4i", 0, 0, 0.2164]], "relaxed_in": "r²SCAN", "starting_structure": "a calculated one from the Materials Project"}, "values": {"plasma_frequency_eV": 2.95, "rms_fermi_velocity_1e5_m_per_s": 6.06, "resistivity_times_mean_free_path_1e-16_ohm_m2": 35.8, "lowest_plasma_frequency_eV": 2.42, "highest_plasma_frequency_eV": 3.62, "resistivity_times_mean_free_path_along_best_axis_1e-16_ohm_m2": 24.7, "resistivity_times_mean_free_path_along_worst_axis_1e-16_ohm_m2": 51.7}, "ground_state": {"method": "r²SCAN", "program": "our DFT code", "energy_above_hull_meV_per_atom": 0, "magnetic_order_without_4f_moments": "none"}, "notes_on_the_results": {"notes": ["The plasma frequency is 3.62 eV along a, 2.67 along b and 2.42 along c, with a root mean square of 2.95. On their own k-mesh, these sums have 0.20 states per eV and atom at the Fermi level.", "The resistivity times λ is 24.7 × 10⁻¹⁶ Ω m² along a, 41.9 along b and 51.7 along c, with a harmonic mean of 35.8."]}, "run_times": {"this_property": ["Our DFT code, r²SCAN single point with band energies, 7 runs (11 atoms, 192 k-points): from 13 s (bands at 65 k-points) to 57 s (bands at 1,173 k-points) on 16 vCPUs (AMD EPYC), summing to 3.0 min.", "BoltzTraP2, band interpolation and Boltzmann transport, 4 runs (11 atoms, 4 bands): from 4 s (65 irreducible k-points) to 7 s (1,173 irreducible k-points) on 4 vCPUs (AMD EPYC), summing to 21 s.", "Together these used 49 vCPU-minutes."]}}